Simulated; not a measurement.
{"formula": "MgMnTeO6", "space_group": "P312", "property": "band gap and magnetic moments under pressure", "method": {"name": "r²SCAN+U (U = 1.7 eV on Mn), from cells of slightly less and more volume with the shape and atoms relaxed, at 0 K", "program": "dft", "known_error": "In our tests of r²SCAN on nine mostly stiff crystals without moments, the gap's dE/d ln V was on average 1.0 eV from the measured one and its dE/dP 7 meV per GPa, though a soft crystal's error per GPa can be many times that, and those tests say nothing of a magnet's slopes."}, "notes": ["The slopes leave out spin–orbit coupling, which can change them.", "The remaining notes are on the crystal's structure and ground state.", "In our tests on oxides, the gap in r²SCAN with a U missed measured ones by 0.5 eV on average, and was about as often too wide as too narrow.", "r²SCAN+U can choose the wrong magnetic order, or give one to a crystal that really has none."], "values": {"gap_slope_with_pressure_meV_per_GPa": 9.0, "gap_slope_with_log_volume_eV": -1.13, "least_direct_gap_slope_with_log_volume_eV": -1.73, "log_moment_slope_with_log_volume": 0.26, "hydrostatic_bulk_modulus_GPa": 126}, "structure": {"cell": {"a": 4.97, "c": 4.535}, "sites": [["Mg", "1a", 0, 0, 0], ["Mn", "1d", "1/3", "2/3", 0.5], ["Te", "1f", "2/3", "1/3", 0.5], ["O", "6l", 0.0035, 0.3578, 0.7298]], "relaxed_in": "r²SCAN+U (U = 1.7 eV on Mn)", "starting_structure": "a calculated one, made by putting other elements into a structure from the Materials Project or the Crystallography Open Database and relaxing it with the learned potential PET-OMat"}, "ground_state": {"method": "r²SCAN+U", "program": "dft", "energy_above_hull_meV_per_atom": 0, "band_gap_eV": 2.6, "band_gap_with_spin_orbit_eV": 2.6, "magnetic_order": "antiferromagnetic"}, "notes_on_the_results": {"notes": ["With 2% less and more volume (steps of 0.02 in ln V), and the shape and atoms relaxed, in the same magnetic order, the pressure changes by +2.66 and −2.40 GPa, which is a bulk modulus of 126 GPa. Each 1% of volume changes a by 0.20% and c by 0.60%.", "The r²SCAN+U gap changes by +22 meV when squeezed and by −23 meV when stretched, so dE/d ln V is −1.13 eV and dE/dP is 9.0 meV per GPa.", "The least direct gap changes by +34 meV when squeezed and by −35 meV when stretched, so its dE/d ln V is −1.73 eV and its dE/dP is 13.7 meV per GPa.", "The integral of the spin density's size, which is 0.38 μB per atom, changes by −0.51% when squeezed and by +0.53% when stretched, so d ln m/d ln V is 0.26."]}, "run_times": {"this_property": ["r²SCAN+U relaxation in a fixed cell, 7 runs (18 atoms, 245 k-points, spin-polarised): from 30 s (2 steps) to 60 s (5 steps) on 16 vCPUs (AMD EPYC), summing to 5.3 min.", "r²SCAN+U single point with band energies, 3 runs (18 atoms, 245 k-points, bands at 52 k-points, spin-polarised): 28 to 41 s each on 16 vCPUs (AMD EPYC), summing to 97 s.", "Together these used 1.8 vCPU-hours."]}}